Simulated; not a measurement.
{"formula": "Pb2YUS6", "space_group": "R3", "property": "magnetic ordering temperature, exchange couplings and magnons", "method": {"name": "r²SCAN+rVV10 fit to collinear orders' energies, with a classical Monte Carlo", "program": "The DFT code and UppASD 6.0.2", "known_error": "Our tests had too few crystals with such spins to give its error."}, "notes": ["The couplings are from the energies of collinear orders, with the relaxed crystal held. 10 runs were made, in cells of up to 40 atoms. The k-meshes have 12 to 25 points.", "The Curie–Weiss temperature is much rougher than an ordering temperature, and can have the wrong sign where couplings compete.", "With the same couplings, quantum spins S would have mean-field and Curie–Weiss temperatures (S + 1)/S times as large as these classical ones.", "The remaining notes are on the crystal's structure and ground state.", "A partly filled 5f shell has several states in r²SCAN, and a calculation can end in one that is up to 0.1 eV per atom above the lowest, with another gap and another ranking of the magnetic orders.", "The ground state's moments on uranium are the spins alone, without the orbital moments that spin–orbit coupling brings. The real moments on uranium, and their order, may be quite different, or they may vanish.", "r²SCAN puts the filled 5f levels of uranium too high and the empty ones too low, so the real gap may be much wider than r²SCAN's.", "With spin–orbit coupling a gap in r²SCAN+rVV10 is usually too narrow, so it needn't be nearer the real one than the gap without.", "r²SCAN+rVV10 can choose the wrong magnetic order, or give one to a crystal that really has none."], "caution": "Some of these results are doubtful; see the notes after them.", "structure": {"cell": {"a": 7.153, "c": 17.985}, "sites": [["Pb", "3a", 0, 0, 0], ["Pb", "3a", 0, 0, 0.4968], ["Y", "3a", 0, 0, 0.2091], ["U", "3a", 0, 0, 0.7061], ["S", "9b", 0.0665, 0.3393, 0.7814], ["S", "9b", 0.069, 0.7121, 0.2829]], "relaxed_in": "r²SCAN+rVV10", "starting_structure": "a calculated one from the Alexandria database"}, "values": {"neel_temperature_K": null}, "ground_state": {"method": "r²SCAN+rVV10", "program": "dft", "energy_above_hull_meV_per_atom": 44, "magnetic_order": "antiferromagnetic"}, "notes_on_the_results": {"notes": ["The fit is too poor for any of the figures below to be given as a value. Such a misfit comes from couplings of more than two spins, from orbitals that are filled differently in different orders, or from longer couplings than could be fitted.", "They are fitted to E = −Σ J e·e over pairs of unit vectors, so a positive J favours parallel spins. There are 2 couplings, out to 7.3 Å, which take in those of longer bonds. Of the couplings, 1 is too small to tell from none, and taken as none. The fit misses the energies by 0.21 meV per spin, where those energies span 1.00 meV per spin. The spins are U 1.0 μB, by the orders' net moments. Spin–orbit coupling is left out, and the functional describes the f moments of U badly, so what follows may be far from the truth.", "The chief couplings in meV, each with the first atom's number of such neighbours and how their spins lie: U–U −0.12 (6 at 7.28 Å, opposed).", "All of one atom's couplings add up to: U +0.71 meV. In such a sum each counts as positive where it favours this order. In the model, parallel spins lie 0.71 meV per spin above this order, with the structure held.", "In the model this order is stable against every small turn, so no spiral, canting or other order lies lower.", "In a classical Monte Carlo (UppASD) it orders at 2.0 K, against 2.8 K in mean field. The Curie–Weiss temperature is −2.8 K for these classical spins.", "Magnons, by UppASD's linear spin-wave theory without anisotropy: their band is 1.4 meV wide, and long waves travel at 1.3 km/s in the fastest direction and 0.63 in the slowest.", "The remaining notes are on the crystal's structure and ground state.", "The spins lie 7.2 Å or more apart and hardly couple, so they would be paramagnetic at all but the lowest temperatures."]}, "run_times": {"this_property": ["r²SCAN+rVV10 single point, 10 runs (spin-polarised): from 14 s (20 atoms, 25 k-points) to 54 s (40 atoms, 12 k-points) on 16 vCPUs, summing to 4.6 min.", "UppASD, classical Heisenberg Monte Carlo temperature scan with the model's ground state and spin waves (2 spins and 6 couplings per cell, supercells of some thousands of spins): 18 s on 16 vCPUs (AMD EPYC).", "Together these used 79 vCPU-minutes."]}}